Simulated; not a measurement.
{"formula": "KAuI2", "space_group": "R-3m", "property": "Mössbauer parameters", "of": {"nucleus": "197Au"}, "method": {"name": "r²SCAN+rVV10", "program": "dft", "known_error": "Those of linear gold(I) were 11 to 38% too small, and those of square-planar gold(III) up to 1.9 mm/s off, most of all where the measured one is near zero."}, "notes": ["Spin–orbit coupling is left out, which can move the gradients at and beside Au and I. In our tests it moved some heavy elements' by next to nothing, and Bi's in Bi₂Se₃ by over half.", "The remaining notes are on the crystal's structure and ground state.", "In our tests on compounds of Rh, Ir, Pd, Pt or Au with oxygen or a halogen, the gap in r²SCAN+rVV10 was typically 30 to 50% narrower than HSE06's, which may itself be too wide.", "With spin–orbit coupling a gap in r²SCAN+rVV10 is usually too narrow, so it needn't be nearer the real one than the gap without."], "values": {"sites": {"Au": {"isomer_shift_mm_per_s": null, "quadrupole_splitting_mm_per_s": -4.05, "Vzz_1e21_V_per_m2": -38.2, "asymmetry": 0, "Vzz_axis": "along c (towards a neighbouring I)"}}}, "structure": {"cell": {"a": 5.335, "c": 25.043}, "sites": [["K", "3a", 0, 0, 0], ["Au", "3b", 0, 0, 0.5], ["I", "6c", 0, 0, 0.3982]], "relaxed_in": "r²SCAN+rVV10", "starting_structure": "a calculated one from the Alexandria database"}, "ground_state": {"method": "r²SCAN+rVV10", "program": "dft", "energy_above_hull_meV_per_atom": 158, "magnetic_order": "none"}, "notes_on_the_results": {"notes": ["The parameters are for atoms at rest. Velocities are for the γ ray of 77.3 keV. The splitting has the sign of eQVzz, for the ground level's tabulated quadrupole moment Q of +547 mb (Stone, IAEA, INDC(NDS)-0833, 2021).", "At Au the isomer shift comes out as +0.63 mm/s.", "By Löwdin's projections in the DFT code, Au's d orbitals hold 9.81 electrons, and dxy + dx²−y² − (dxz + dyz)/2 − dz² is +0.18, with z along the axis of Vzz. These counts move charge from anions to cations, so they compare only between sites with like neighbours, and to about 0.03 electron. A positive imbalance makes Vzz more positive, but uneven p orbitals, which aren't counted, often outweigh it.", "The isomer shift is against a source in Pt, from the density at the nucleus by a straight line that is fitted to the measured shifts of 12 sites. It misses those by nearly a fifth of their range, so the shift isn't given as a value."]}, "run_times": {"this_property": ["r²SCAN+rVV10 single point with electric field gradients (4 atoms, 196 k-points): 10 s on 4 vCPUs (Intel Xeon).", "r²SCAN+rVV10 single point (4 atoms, 196 k-points): 8 s on 4 vCPUs (Intel Xeon).", "Together these used 72 vCPU-seconds."]}}